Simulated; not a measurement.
{"formula": "BaBiBO4", "space_group": "P2_1/m", "property": "Bader charges", "method": {"name": "r²SCAN, with Bader's analysis of the density", "program": "our DFT code", "known_error": "In our tests on over 100 crystals, our DFT code's and VASP's mean charges of an element differed by 0.01 e in the median, and by about 0.3 e at most, in perchlorates, where our DFT code's match a calculation with all the electrons."}, "notes": ["Sites are numbered by element in the order of the structure's list, and are given only where an element's atoms differ by 0.05 e or more.", "A Bader charge is not an oxidation state: in a salt it's usually smaller, and in an alloy it also counts how the atoms share the space.", "Our own script averages the atoms' charges, and gives any maximum of the density on a bond between two like atoms of a non-metal or metalloid to those atoms.", "The values leave out spin–orbit coupling.", "The remaining notes are on the crystal's structure and ground state.", "With spin–orbit coupling a gap in r²SCAN is usually too narrow, so it needn't be nearer the real one than the gap without."], "caution": "The crystal's structure or ground state is in some doubt; see the notes after the results.", "structure": {"cell": {"a": 5.831, "b": 5.291, "c": 7.359, "beta": 112.97}, "sites": [["Ba", "2e", 0.2058, 0.25, 0.4595], ["Bi", "2e", 0.2712, 0.25, 1.0064], ["B", "2e", 0.7541, 0.25, 0.7962], ["O", "2e", 0.9109, 0.25, 0.0194], ["O", "2e", 0.921, 0.25, 0.6873], ["O", "4f", 0.4053, 0.522, 0.2509]], "relaxed_in": "r²SCAN", "starting_structure": "a calculated one from the Alexandria database"}, "values": {"mean_charges_e": {"Ba": 1.61, "Bi": 1.86, "B": 2.41, "O": -1.47}, "charges_of_unlike_sites_e": {"O1": -1.41, "O2": -1.54, "O3": -1.46}, "mean_basin_volumes_Å3": {"Ba": 24.5, "Bi": 20.6, "B": 1.2, "O": 14.5}}, "ground_state": {"method": "r²SCAN", "program": "our DFT code", "energy_above_hull_meV_per_atom": 79, "magnetic_order": "none"}, "notes_on_the_results": {"notes": ["The remaining notes are on the crystal's structure and ground state.", "The crystal lies 79 meV per atom above another structure of this formula, one from the Materials Project in space group Pnma.", "Without spin–orbit coupling, a wide gap in r²SCAN of an oxide of Bi is typically within about 10% of the measured edge of absorption."]}, "run_times": {"this_property": ["Our DFT code, r²SCAN single point with Bader charges (14 atoms, 200 k-points): 49 s on 4 vCPUs (Intel Xeon)."]}}